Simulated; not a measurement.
{"formula": "CsRb2Cu2Cl6", "space_group": "C2/m", "property": "magnetic ordering temperature, exchange couplings and magnons", "method": {"name": "r²SCAN linear response, with a classical Monte Carlo", "program": "The DFT code and UppASD 6.0.2"}, "notes": ["These values belong to the calculated collinear order, which may well not be the real one, and another order would have others.", "The spins are turned slightly, with all the electrons free to relax, and the energy is mapped on E = −Σ J e·e over pairs of unit vectors, so a positive J favours parallel spins.", "The response leaves out the U with which the crystal was relaxed.", "The Curie–Weiss temperature is much rougher than an ordering temperature, and can have the wrong sign where couplings compete.", "A coupling's neighbours are the number of such pairs that an atom of its first site has, on average.", "The remaining notes are on the crystal's structure and ground state.", "r²SCAN+U+rVV10 can choose the wrong magnetic order, or give one to a crystal that really has none."], "caution": "Some of these results are doubtful; see the notes after them.", "structure": {"cell": {"a": 10.543, "b": 7.156, "c": 9.689, "beta": 106.77}, "sites": [["Cs", "2a", 0, 0, 0], ["Rb", "4i", 0.1863, 0, 0.6088], ["Cu", "4i", 0.4853, 0, 0.1721], ["Cl", "4i", 0.3274, 0, 0.9611], ["Cl", "8j", 0.0442, 0.2512, 0.3153]], "relaxed_in": "r²SCAN+U+rVV10 (U = 3 eV on Cu)", "starting_structure": "a calculated one from the Alexandria database"}, "values": {"curie_temperature_K": 11, "mean_field_temperature_K": 48, "curie_weiss_temperature_K": 48, "model_keeps_the_order": true, "magnon_bandwidth_meV": 105, "spin_wave_stiffness_meV_Å2": 35, "exchange_stiffness_pJ_per_m": 0.04, "mean_spins_with_what_they_induce_μB": {"Cu": 0.5}, "chief_couplings": [{"pair": "Cu–Cu", "distance_Å": 3.44, "neighbours": 1, "J_meV": 3.69}, {"pair": "Cu–Cu", "distance_Å": 6.27, "neighbours": 1, "J_meV": 0.08}, {"pair": "Cu–Cu", "distance_Å": 6.37, "neighbours": 4, "J_meV": 0.01}, {"pair": "Cu–Cu", "distance_Å": 7.16, "neighbours": 2, "J_meV": 4.69}, {"pair": "Cu–Cu", "distance_Å": 7.94, "neighbours": 2, "J_meV": -0.24}]}, "ground_state": {"method": "r²SCAN+U+rVV10", "program": "dft", "energy_above_hull_meV_per_atom": 72, "magnetic_order": "ferromagnetic", "kind_of_order_is_decided_in_this_method": false}, "notes_on_the_results": {"notes": ["An oxide or a halide without a gap is often a false metal, whose couplings can be far from the real crystal's.", "In this calculation it is a metal.", "All of one atom's couplings add up to: Cu +12.5 meV. The model fades them out between 12 and 24 Å, and each sum is of the faded ones, though the chief couplings are given whole.", "In the model this order is stable against every small turn, so no spiral, canting or other order lies lower.", "In one direction its order has next to no stiffness, since its layers or chains are hardly coupled or since couplings cancel, and a lone layer or chain of such spins never quite orders. So the Monte Carlo's figure is only an estimate: the temperature at which the order spreads across the finite sample that was simulated, or across one of its layers. Whether and where the real crystal orders would depend on its anisotropy and on quantum fluctuations, which are left out.", "The magnons are from linear spin-wave theory without anisotropy. Their stiffness is the geometric mean of three principal values that run from 3.4 to 820 meV Å². The higher magnons would be broadened by the electrons' spin flips. The model holds these small moments at a fixed size, so its magnons may be far off.", "The response is on a k-mesh of 256 points, with a smearing of 0.1 eV.", "Moments this small change their size as they turn, which the model leaves out, so the temperatures may be wrong by a factor of two or more.", "A metal's distant couplings converge slowly. In our test on 142 metals of up to 16 atoms, by the force theorem, a k-mesh 1.5 times as fine, with the couplings faded out by 36 Å, changed the mean-field temperature by a median 1%. It changed those stiffnesses and magnon speeds that we would give as values by a median 3%, and one in ten by over 14%, and it reversed the order's stability against small turns in 9 of the metals.", "The remaining notes are on the crystal's structure and ground state.", "The crystal's relaxation moved far from the starting structure.", "The magnetic order is undecided, since the lowest states are too close to rank with confidence.", "The ground state's Fermi level lies about 0.2 eV above a gap of about 0.6 eV, with 1 electron between them for every 11 atoms, and about 0.2 eV below a gap of about 3.5 eV, with 1 hole between them for every 11 atoms.", "The crystal comes out as a metal with its U, which suits insulators: a U favours moments, and an order of charges or orbitals that would open a gap can be missed."]}, "run_times": {"this_property": ["r²SCAN single point (11 atoms, 48 k-points, spin-polarised, light settings): 28 s on 4 vCPUs (Intel Xeon).", "r²SCAN single point with exchange couplings (11 atoms, 256 k-points, spin-polarised): 3.6 min on 16 vCPUs (Intel Xeon).", "UppASD, classical Heisenberg Monte Carlo temperature scan with the model's ground state and spin waves (2 spins and 336 couplings per cell, supercells of some thousands of spins): 76 s on 2 vCPUs (Intel Xeon).", "UppASD, classical Heisenberg Monte Carlo temperature scan with the model's ground state and spin waves, repeated with runs 16 times as long (2 spins and 336 couplings per cell, supercells of some thousands of spins): 7.4 min on 4 vCPUs (AMD EPYC).", "Together these used 92 vCPU-minutes."]}}